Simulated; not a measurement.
{"formula": "Pd5AlGe", "space_group": "P4/mmm", "property": "surface energy and work function", "of": {"face": "(1 0 0)", "terminations": ["Pd3Ge, with Pd2Al at 1.98 Å beneath it as cut", "Pd2Al, with Pd3Ge at 1.98 Å beneath it as cut"]}, "method": {"name": "r²SCAN on a slab", "program": "dft", "known_error": "In our r²SCAN tests, work functions were 0.2 eV too low on average and up to 0.7 (37 faces of 16 crystals), and five elements' mean surface energies within 21% of measurement; compounds' are untested."}, "notes": ["The surface stress is rough: in our test on one face of a metal, it went from 0.8 to 1.9 N/m with the mesh and the thickness.", "The cut breaks 22.3 Pd–Pd (2.73 to 2.81 Å), 14.8 Pd–Al (2.73 to 2.81 Å) and 7.4 Pd–Ge (2.50 Å) bonds per nm², for the two new faces together.", "The slab's two sides differ, so its energy and stress are their means, and any pair of numbers is in the order of the terminations.", "The slab is bare and stoichiometric. A learned potential (PET-OMat) chose its cut and starting positions, from which r²SCAN relaxed it, with its middle held. A reconstruction may have been missed, and no other thickness was tried."], "values": {"mean_surface_energy_J_per_m2": 1.51, "work_function_eV": [4.83, 4.46], "mean_tensile_surface_stress_averaged_over_directions_N_per_m": 1.4, "outer_atoms_move_out_from_slab_middle_A": [{"Pd": -0.07, "Ge": 0.04}, {"Pd": 0.05, "Al": -0.3}]}, "structure": {"cell": {"a": 3.968, "c": 6.791}, "sites": [["Pd", "1a", 0, 0, 0], ["Pd", "4i", 0, 0.5, 0.2769], ["Al", "1c", 0.5, 0.5, 0], ["Ge", "1b", 0, 0, 0.5]], "relaxed_in": "r²SCAN", "starting_structure": "a calculated one from the Alexandria database", "slab": {"atoms": 28, "thickness_A": 15.9, "surface_cell": {"a": 3.97, "b": 6.79, "gamma": 90.0}}}, "ground_state": {"method": "r²SCAN", "program": "dft", "energy_above_hull_meV_per_atom": 17, "magnetic_order": "none"}, "notes_on_the_results": {"notes": ["Another cut of this face gives 1.51 J/m²."]}, "run_times": {"this_property": ["The learned potential PET-OMat, first guess at the structure, which DFT may not use (7 atoms): 8 s on 4 vCPUs (AMD EPYC).", "The learned potential PET-OMat, screening and relaxations of candidate slabs, 3 runs (at most 112 atoms): from 40 s (1 face) to 5.3 min (13 faces) on 16 vCPUs (AMD EPYC), summing to 7.0 min.", "r²SCAN relaxation in a fixed cell, 5 runs (cell with vacuum): from 17 s (14 atoms, 100 k-points, 5 steps) to 1.7 min (56 atoms, 30 k-points, 4 steps) on 16 vCPUs (Intel Xeon), summing to 4.2 min.", "r²SCAN single point, 6 runs: from 25 s (28 atoms, 100 k-points, cell with vacuum) to 2.7 min (56 atoms, 56 k-points, cell with vacuum) on 16 vCPUs (Intel Xeon), summing to 6.5 min.", "r²SCAN single point, 4 runs: from 23 s (7 atoms, 1,960 k-points) to 55 s (7 atoms, 2,100 k-points) on 4 vCPUs (Intel Xeon), summing to 2.6 min.", "Together these used 4.9 vCPU-hours.", "These runs were for 5 cuts of its faces together."]}}